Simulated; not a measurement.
{"step": "Si3H8* → SiH3SiH2SiH2* + H*", "face": "CoSi(100)", "about": "Part of a network of reactions for the thermal atomic layer deposition of CoSi on itself. The slab was cut from the crystal at rev-vdW-DF2's lattice (a = 4.419 Å), and is 7.5 Å thick, with its lowest 50% of atoms held and Co and Si outermost. In rev-vdW-DF2 it had the lowest surface energy, by only 1 to 3%, of 29 endings of 6 low-index faces that aren't polar, each in its smallest cell, at chemical potentials midway between those of the film's equilibria with its two neighbouring solids. In rev-vdW-DF2's tests of this slab with Cl, CO and an adatom, a finer k-mesh than the energies' moved an energy of adsorption by up to 0.008 eV (0.5%), a wider cell (where the site was the same) by 0.005 eV (0.3%), and more held layers by 0.01 eV (0.7%), where the percentages are of those energies' mean size. The clean slab has no moment in rev-vdW-DF2, but r²SCAN+rVV10 has a magnetic state that is 20 meV an atom lower, which isn't used.", "method": "Plane-wave PAW DFT in our DFT code. rev-vdW-DF2 made the structures and vibrations, from starts that learned potentials proposed, and r²SCAN+rVV10, optB88-vdW and RPBE are single points on those structures. optB88-vdW is close kin to rev-vdW-DF2, so their agreement shows little, and RPBE has no dispersion, so it binds large fragments too weakly. A star marks what is adsorbed. Each fragment is alone in its cell on a clean face, where a film that grows is crowded and rough. Energies are electronic, with no zero-point energy unless they say so. The slab is Co48Si48, with its lowest 48 atoms held, in a cell of 1.17 nm² by 25 Å, with a dipole correction. Its k-mesh is 2×2 shifted for structures and 3×3 for energies, which are extrapolated from a Gaussian smearing of 0.2 eV. Each energy had a search for lower electronic states. rev-vdW-DF2's also tested for a magnet, and the other methods have spin only where it found one. Wavenumbers are with the slab held still, so by the reduced mass the stretch of a bond to one of its atoms is too low, by up to about half where that atom is much the lighter. Reactants and products are each at their lowest found, and apart, from runs that aren't among those timed here. For a metal complex that any cycle doses, a whole silane, H2, O2, O3 and N2O, that is only among the forms in which it lands from the gas. Free molecules and solids were relaxed in rev-vdW-DF2 too, in cells and meshes of their own, and each method has one cutoff for them and the slab. Atoms count as bonded within 1.22 times the sum of their covalent radii plus 0.1 Å, and hollows of different stacking aren't told apart.", "search": "The learned potential PET-MAD began 18 scans and 40 guesses with the bonds half made, and refined the lowest, which it also tried at 24 other places. Another learned potential climbed from 32 copies of the lowest tops. DFT tried 3 of the lowest paths, and a lower one may exist. Moves between sites and conformers are taken to be faster than the step. One calculator jumped between all these structures, which is the likely cause of any warning on its trajectory's energy.", "known_errors": ["Against 15 barriers of small molecules on Ru, Rh, Ir and NiAl, derived from measurements (three are those of functionals that match molecular beams, one of them RPBE), the mean absolute error was 0.41 eV (46% of the mean size) in rev-vdW-DF2, 0.50 (55%) in r²SCAN+rVV10, 0.35 (39%) in optB88-vdW and 0.16 (18%) in RPBE. On average rev-vdW-DF2 put the 7 from the gas 0.56 eV (77%) too low, the 5 splittings on the surface 0.29 eV (31%) too low and the 3 recombinations 0.28 eV (22%) too high. In rev-vdW-DF2, 29 differences between them of over 0.2 eV (0.87 on average) were 58% off, and 86% had the right sign. So rev-vdW-DF2 missed our pass mark (0.2 eV and 25%, with differences under 50% off and 85% right in sign). RPBE met it. Trends between faces are barely tested. No measured case had a halogen, a precursor or a large ligand, or was on Mo or a silicide.", "A random 162 steps were searched again on PET-MAD alone, about three times as hard and from another seed. In rev-vdW-DF2 its top was over 0.1 eV lower (about 14% of a typical barrier) in 24, and that much higher in 11. Only 10 of the lower ones were converged saddles that lead to the products, and those were at most 0.5 eV lower.", "As a test of the program alone, VASP made r²SCAN+rVV10 single points on the same structures for 1099 steps of smaller fragments without spin. Its barriers differed from our DFT code's by a mean 0.004 eV (0.6% of their mean size), and by at most 0.03."], "outcome": "In DFT a rough band between a minimum of the reactants and one of the products showed no saddle above both, so the top is the highest minimum on it.", "top_above_the_reactants_eV": {"rev-vdW-DF2": 0.22, "r²SCAN+rVV10": 0.34, "optB88-vdW": 0.22, "RPBE": 0.21, "range": "0.13 eV, 53% of their mean size (0.12 eV without RPBE)"}, "top_above_the_free_molecule_eV": {"rev-vdW-DF2": -3.25, "r²SCAN+rVV10": -3.67, "optB88-vdW": -2.94, "RPBE": -1.89, "range": "1.78 eV, 61% of their mean size (0.73 eV without RPBE)", "signs": "agree"}, "rates": {"about": "By transition-state theory, at kT/h over the highest in free energy of the top and the two sides, with no tunnelling, diffusion or count of equivalent paths. Where two fragments meet, a constant is per site, and is to be multiplied by both coverages. The adsorbate's atoms vibrate harmonically on a rigid slab, with imaginary modes and those under 50 cm⁻¹ raised to that, which understates the entropy of what is loosely bound.", "°C": [200, 300, 400], "forward": {"rev-vdW-DF2_zero_point_change_to_the_top_eV": -0.04, "rev-vdW-DF2_prefactor_over_the_top_at_300_°C_per_s": "3.2e+13", "log10_rate_constant_per_s": {"rev-vdW-DF2": [11.5, 11.9, 12.3], "r²SCAN+rVV10": [10.2, 10.9, 11.4], "optB88-vdW": [11.5, 12.0, 12.3], "RPBE": [11.7, 12.1, 12.4], "range": [1.5, 1.2, 1.0], "range_without_RPBE": [1.3, 1.1, 0.9]}}, "backward": {"rev-vdW-DF2_zero_point_change_to_the_top_eV": -0.01, "rev-vdW-DF2_prefactor_over_the_top_at_300_°C_per_s": "1.1e+14", "log10_rate_constant_per_s": {"rev-vdW-DF2": [8.3, 9.4, 10.2], "r²SCAN+rVV10": [6.0, 7.5, 8.6], "optB88-vdW": [9.8, 10.6, 11.3], "RPBE": [9.2, 10.2, 10.9], "range": [3.8, 3.1, 2.7], "range_without_RPBE": [3.8, 3.1, 2.7]}}, "from_the_gas": {"about": "Of an ideal gas that is trapped at every collision, and then either leaves or takes this step, on 15 sites a nm².", "collisions_per_site_and_s_at_10_Pa": [8400.0, 7600.0, 7000.0], "log10_chance_per_collision": {"rev-vdW-DF2": [0.0, 0.0, 0.0], "r²SCAN+rVV10": [0.0, 0.0, 0.0], "optB88-vdW": [0.0, 0.0, 0.0], "RPBE": [0.0, 0.0, 0.0], "range": [0.0, 0.0, 0.0], "range_without_RPBE": [0.0, 0.0, 0.0]}}}, "in_rev-vdW-DF2": {"apart": {"Si3H8*": "Si to 1 Co; H to 1 Co (×3); Si to 1 Co and 1 Si (×2)", "H*": "H to 1 Co and 1 Si", "SiH3SiH2SiH2*": "Si to 2 Co and 2 Si; H to 1 Co (×3); Si to 1 Co and 1 Si (×2)"}, "along_the_path": {"before": {"eV_against_the_top_on_the_structures_mesh": 0.0, "parting_Si1–H2_Å": 1.96, "bonded": "Si to 1 Co and 1 Si (×2); H to 1 Co (×3); Si to 1 Co"}, "top": {"eV_against_the_top_on_the_structures_mesh": 0.0, "parting_Si1–H2_Å": 1.96, "bonded": "Si to 1 Co and 1 Si (×2); H to 1 Co (×3); Si to 1 Co"}, "after": {"eV_against_the_top_on_the_structures_mesh": -0.02, "parting_Si1–H2_Å": 2.39, "bonded": "Si to 1 Co and 1 Si; H to 1 Co and 1 Si; Si to 1 Co (×2); H to 1 Co (×2)"}}, "at_the_top": {"bonds_to_the_slab_Å": {"Si1–Co(s)": [2.32], "Si1–Si(s)": [2.87], "H2–Co(s)": [1.53], "Si5–Co(s)": [2.34], "H6–Co(s)": [1.52], "Si8–Co(s)": [2.33], "Si8–Si(s)": [2.91], "H10–Co(s)": [1.52]}, "own_bonds_Å": {"Si1–H3": 1.5, "Si1–H4": 1.51, "Si1–Si5": 2.43, "Si5–H6": 1.85, "Si5–H7": 1.52, "Si5–Si8": 2.44, "Si8–H9": 1.5, "Si8–H10": 1.84, "Si8–H11": 1.51}, "bader_charge_e": -0.02, "bader_charges_e": {"Si1": 1.52, "Si5": 0.86, "Si8": 1.57}, "work_function_eV": {"clean": 4.79, "with_it": 5.06}, "d_band_centre_of_the_bonded_atoms_when_clean_eV": -1.05, "largest_move_of_a_slab_atom_Å": 0.19, "wavenumbers_cm-1": "88 101 123 130 158 207 245 314 328 368 376 400 410 425 476 567 599 639 653 691 717 796 821 881 893 1812 1815 1858 2000 2048 2051 2076 2087", "structure_Å": "Si1 0.00 0.00 2.10; H2 0.56 -1.75 1.42; H3 -0.56 -0.80 3.24; H4 1.34 0.53 2.55; Si5 -1.46 1.94 2.00; H6 -3.23 2.18 1.51; H7 -2.15 1.86 3.35; Si8 -0.32 4.09 2.14; H9 0.77 3.89 3.16; H10 0.53 5.59 1.49; H11 -1.39 4.88 2.85; Si(s) -1.92 -0.17 -0.03; Co(s) 0.22 -1.11 0.08; Co(s) -2.80 1.94 0.08; Si(s) 1.26 2.96 -0.02; Co(s) 0.21 5.06 0.09"}}, "notes": ["Another path has a saddle in rev-vdW-DF2, at +0.15 eV from this top."], "doubts": ["Some of these results are doubtful; see the notes after them."], "notes_on_the_results": {"doubts": ["On PET-MAD the molecule broke as it landed in 58 of 112 tries, so it probably also has a faster way to split than this one."]}, "run_times": ["a search for a fragment's poses with the learned potential PET-MAD (107 atoms): 1,563 s on 16 vCPUs (AMD EPYC).", "a search for a step's saddles with the learned potential PET-MAD (107 atoms): 1,410 s on 16 vCPUs (AMD EPYC).", "rev-vdW-DF2 search for a saddle and its ends in our DFT code, with the learned potential PET-MAD choosing the steps, 2 runs (107 atoms): 402 to 1,672 s each on 16 vCPUs (AMD EPYC).", "rev-vdW-DF2 relaxation of a slab in our DFT code (96 atoms): 26 s on 16 vCPUs (AMD EPYC).", "rev-vdW-DF2 single point on a slab in our DFT code, with a search for lower electronic states, 3 runs (96 to 107 atoms): 18 to 535 s each on 16 vCPUs (AMD EPYC).", "r²SCAN+rVV10 single point on a slab in our DFT code, with a search for lower electronic states, 2 runs (96 to 107 atoms): 165 to 173 s each on 16 vCPUs (AMD EPYC).", "optB88-vdW single point on a slab in our DFT code, with a search for lower electronic states, 2 runs (96 to 107 atoms): 42 to 63 s each on 16 vCPUs (AMD EPYC).", "RPBE single point on a slab in our DFT code, with a search for lower electronic states, 2 runs (96 to 107 atoms): 36 to 51 s each on 16 vCPUs (AMD EPYC).", "searches for saddles and their ends with a learned potential, and not DFT (107 atoms): 29 s on one shared H100.", "rev-vdW-DF2 force constants of an adsorbate by finite differences in our DFT code, 2 runs (107 atoms): 648 to 704 s each on 16 vCPUs (AMD EPYC)."]}